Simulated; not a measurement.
{"formula": "Mg2Pd9Au", "space_group": "P4/mmm", "property": "orbital make-up of the electronic states", "method": {"name": "r²SCAN, with Löwdin's projections of the states", "program": "our DFT code", "known_error": "In our tests on 61 crystals, our DFT code and VASP agreed within 0.05 eV on a centre and 1 point on a share nine times in ten, but another choice of orbitals often changes a share by 10 to 60% of itself, and typically moves a centre by 0.1 eV, or by 0.3 for an early metal's d and 0.7 for a metal's p."}, "notes": ["Our DFT code projects the states on free atoms' orbitals, made orthogonal by Löwdin's method, and our own script averages over energy, so counts and shares are approximate.", "A shell's centre is the mean energy of the middle 80% of its filled states, over all its element's atoms, and its marks are the means around their 10% and 90% points. Its count includes its share of the bonds, so a formally empty shell has one too.", "Energies are from the Fermi level, and states are counted down to −12 eV. A shell may have gaps between its marks, so its centre is a mean and needn't be a level. Weight in a distant band can pull a mark far out, and the centre too.", "Densities of states are of both spins, and are converged to about 5%, except beside narrow peaks and in dips. Those at the Fermi level are averaged over about 0.1 eV, so beside a steep edge they take in its tail.", "The rest of the states lies in shells that aren't named, such as most elements' outer s, or in no orbital, as between the atoms. Most metals' empty p shells aren't projected on, so their neighbours' counts and shares take in part of that weight.", "These states are calculated without spin–orbit coupling, which would split Au 5d."], "structure": {"cell": {"a": 3.937, "c": 11.825}, "sites": [["Mg", "2g", 0, 0, 0.3345], ["Pd", "1c", 0.5, 0.5, 0], ["Pd", "2e", 0, 0.5, 0.5], ["Pd", "2h", 0.5, 0.5, 0.3352], ["Pd", "4i", 0, 0.5, 0.17], ["Au", "1a", 0, 0, 0]], "relaxed_in": "r²SCAN", "starting_structure": "a calculated one from the Alexandria database"}, "values": {"filled_shells": {"Pd 4d": {"electrons_per_atom": 9.4, "centre_eV": -2.47, "lower_mark_eV": -4.4, "upper_mark_eV": -0.7}, "Au 5d": {"electrons_per_atom": 9.7, "centre_eV": -4.18, "lower_mark_eV": -5.4, "upper_mark_eV": -1.4}}, "states_at_the_fermi_level_per_eV_per_atom": 0.89, "mean_states_per_eV_per_atom_in_ranges_from_the_fermi_level": {"−1.5 to 0 eV": 1.54, "−0.3 to 0 eV": 1.09, "0 to 0.3 eV": 0.64, "0 to 1.5 eV": 0.34}, "shares_at_the_fermi_level_percent": {"Pd 4d": 88, "Au 5d": 1, "the rest": 11}, "states_at_the_fermi_level_per_eV_per_atom_of_its_element": {"Pd 4d": 1.03, "Au 5d": 0.12}}, "ground_state": {"method": "r²SCAN", "program": "our DFT code", "energy_above_hull_meV_per_atom": 17, "magnetic_order": "none"}, "notes_on_the_results": {"notes": ["Within 1.5 eV of the Fermi level the density of states, per eV and atom and averaged over about 0.1 eV, is highest (2.33) at −1.40 eV. Within 1.5 eV of the Fermi level it is lowest (0.18) at +1.30 eV."]}, "run_times": {"this_property": ["Our DFT code, r²SCAN single point with density of states (12 atoms, 243 k-points, 1,734-point k-mesh for the density of states): 21 s on 16 vCPUs (AMD EPYC)."]}}